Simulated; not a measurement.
{"series": "A free film of α (corundum, R-3c) Al2O3 with (01-12) faces, at its crystal's own lattice, bare", "what_changes": "the thickness", "about": "These values are gathered from the members' own records, and the series may have further members that aren't given here. A pair of members is compared in the methods that have both. The methods disagree on it if two put it in opposite orders, each by more than any stated margin, and it's otherwise too close to tell if one is within that margin. Signs are counted likewise. A percentage is null where the mean size is within the margin. Agreement between methods doesn't show that they're right.", "quantities": [{"quantity": "the mean surface energy of its two faces, in J/m²", "methods_and_checks": ["Single points, in VASP unless another code is named, on r²SCAN+rVV10 structures that the learned potential PET-MAD searched, at 0 K with static nuclei. One-shot HSE06 is HSE06's energy and levels on r²SCAN+rVV10's orbitals, without self-consistency. r²SCAN+rVV10's bare surface energies, as means over Wulff shapes, against 17 measured on oxides, nearly all by calorimetry on powders: 28% off on average (our mark is 25%), and 7 are too large in size; the changes between them are 79% off (mark 50%), and 37 of 49 go the right way. This missed our marks. The measurements disagree too: monoclinic ZrO2 has 3.45 J/m² by its heat of solution (Radha et al., 2009), and 1.93 by that of adsorbing water (Drazin and Castro, 2015). r²SCAN+rVV10's shifts of the outer atoms, against 18 from diffraction on TiO2, Al2O3, MgO and ZnO: 64% off on average (our mark is 40%), and 12 are too large in size; 16 of 18 have the right sign. This missed our marks. A search with twice the effort, from another seed, found a lower form, by over 0.02 J/m², in 0 of 40 bare films that keep their phase. The largest gain was 0.00 J/m², or 0% of their mean surface energy. The records give the forms so found, but a film with no such start may have missed as much."], "members": [{"member": "3 layers", "note": "Its cut leaves two unlike faces.", "r²SCAN+rVV10": 2.521, "r²SCAN": 2.294, "PBEsol": 2.171, "LDA": 2.402, "one-shot HSE06": 2.111, "HSE06": 2.106}, {"member": "5 layers", "note": "Its cut leaves two unlike faces.", "r²SCAN+rVV10": 2.607, "r²SCAN": 2.366, "PBEsol": 2.235, "LDA": 2.474, "one-shot HSE06": 2.182}, {"member": "6 layers", "r²SCAN+rVV10": 2.191, "r²SCAN": 1.959, "PBEsol": 1.839, "LDA": 2.039, "one-shot HSE06": 1.806}, {"member": "7 layers", "note": "Its cut leaves two unlike faces.", "r²SCAN+rVV10": 2.599, "r²SCAN": 2.354, "PBEsol": 2.224, "LDA": 2.463, "one-shot HSE06": 2.17}, {"member": "8 layers", "r²SCAN+rVV10": 2.188, "r²SCAN": 1.954, "PBEsol": 1.834, "LDA": 2.034, "one-shot HSE06": 1.802}, {"member": "10 layers", "r²SCAN+rVV10": 2.188, "r²SCAN": 1.954, "PBEsol": 1.836, "LDA": 2.032, "one-shot HSE06": 1.801}, {"member": "14 layers", "r²SCAN+rVV10": 2.187, "r²SCAN": 1.952, "PBEsol": 1.834, "LDA": 2.031, "one-shot HSE06": 1.798}], "agreement": {"margin": 0.02, "all methods": {"on_each_member's_sign": {"agree": 7, "disagree": 0}, "on_each_pair's_order": {"agree": 14, "disagree": 0, "too_close_to_tell": 7}}, "r²SCAN against r²SCAN+rVV10": {"on_each_member's_sign": {"agree": 7, "disagree": 0}, "on_each_pair's_order": {"agree": 14, "disagree": 0, "too_close_to_tell": 7}, "mean_difference": -0.235, "mean_absolute_difference_as_percent_of_the_mean_size": 10.0, "mean_absolute_difference_in_changes_between_members_as_percent_of_their_mean_size": 3.0}, "PBEsol against r²SCAN+rVV10": {"on_each_member's_sign": {"agree": 7, "disagree": 0}, "on_each_pair's_order": {"agree": 14, "disagree": 0, "too_close_to_tell": 7}, "mean_difference": -0.358, "mean_absolute_difference_as_percent_of_the_mean_size": 15.2, "mean_absolute_difference_in_changes_between_members_as_percent_of_their_mean_size": 4.8}, "LDA against r²SCAN+rVV10": {"on_each_member's_sign": {"agree": 7, "disagree": 0}, "on_each_pair's_order": {"agree": 14, "disagree": 0, "too_close_to_tell": 7}, "mean_difference": -0.144, "mean_absolute_difference_as_percent_of_the_mean_size": 6.1, "mean_absolute_difference_in_changes_between_members_as_percent_of_their_mean_size": 7.2}, "one-shot HSE06 against r²SCAN+rVV10": {"on_each_member's_sign": {"agree": 7, "disagree": 0}, "on_each_pair's_order": {"agree": 14, "disagree": 0, "too_close_to_tell": 7}, "mean_difference": -0.402, "mean_absolute_difference_as_percent_of_the_mean_size": 17.1, "mean_absolute_difference_in_changes_between_members_as_percent_of_their_mean_size": 9.6}}}, {"quantity": "the film's energy over the compound's usual crystal, in meV per cation", "methods_and_checks": ["Single points, in VASP unless another code is named, on r²SCAN+rVV10 structures that the learned potential PET-MAD searched, at 0 K with static nuclei. One-shot HSE06 is HSE06's energy and levels on r²SCAN+rVV10's orbitals, without self-consistency. r²SCAN+rVV10's bare surface energies, as means over Wulff shapes, against 17 measured on oxides, nearly all by calorimetry on powders: 28% off on average (our mark is 25%), and 7 are too large in size; the changes between them are 79% off (mark 50%), and 37 of 49 go the right way. This missed our marks. The measurements disagree too: monoclinic ZrO2 has 3.45 J/m² by its heat of solution (Radha et al., 2009), and 1.93 by that of adsorbing water (Drazin and Castro, 2015). r²SCAN+rVV10's shifts of the outer atoms, against 18 from diffraction on TiO2, Al2O3, MgO and ZnO: 64% off on average (our mark is 40%), and 12 are too large in size; 16 of 18 have the right sign. This missed our marks. A search with twice the effort, from another seed, found a lower form, by over 0.02 J/m², in 0 of 40 bare films that keep their phase. The largest gain was 0.00 J/m², or 0% of their mean surface energy. The records give the forms so found, but a film with no such start may have missed as much."], "members": [{"member": "3 layers", "note": "Its cut leaves two unlike faces.", "r²SCAN+rVV10": 1275.0, "r²SCAN": 1160.1, "PBEsol": 1098.1, "LDA": 1214.8, "one-shot HSE06": 1067.4, "HSE06": 1064.9}, {"member": "5 layers", "note": "Its cut leaves two unlike faces.", "r²SCAN+rVV10": 791.0, "r²SCAN": 717.8, "PBEsol": 678.1, "LDA": 750.8, "one-shot HSE06": 662.0}, {"member": "6 layers", "r²SCAN+rVV10": 553.9, "r²SCAN": 495.3, "PBEsol": 464.9, "LDA": 515.5, "one-shot HSE06": 456.6}, {"member": "7 layers", "note": "Its cut leaves two unlike faces.", "r²SCAN+rVV10": 563.4, "r²SCAN": 510.3, "PBEsol": 482.0, "LDA": 533.8, "one-shot HSE06": 470.3}, {"member": "8 layers", "r²SCAN+rVV10": 414.9, "r²SCAN": 370.5, "PBEsol": 347.9, "LDA": 385.7, "one-shot HSE06": 341.7}, {"member": "10 layers", "r²SCAN+rVV10": 332.0, "r²SCAN": 296.4, "PBEsol": 278.6, "LDA": 308.3, "one-shot HSE06": 273.2}, {"member": "14 layers", "r²SCAN+rVV10": 237.0, "r²SCAN": 211.5, "PBEsol": 198.7, "LDA": 220.1, "one-shot HSE06": 194.9}], "agreement": {"margin": 3.0, "all methods": {"on_each_member's_sign": {"agree": 7, "disagree": 0}, "on_each_pair's_order": {"agree": 21, "disagree": 0}}, "r²SCAN against r²SCAN+rVV10": {"on_each_member's_sign": {"agree": 7, "disagree": 0}, "on_each_pair's_order": {"agree": 21, "disagree": 0}, "mean_difference": -57.9, "mean_absolute_difference_as_percent_of_the_mean_size": 9.7, "mean_absolute_difference_in_changes_between_members_as_percent_of_their_mean_size": 8.6}, "PBEsol against r²SCAN+rVV10": {"on_each_member's_sign": {"agree": 7, "disagree": 0}, "on_each_pair's_order": {"agree": 21, "disagree": 0}, "mean_difference": -88.4, "mean_absolute_difference_as_percent_of_the_mean_size": 14.9, "mean_absolute_difference_in_changes_between_members_as_percent_of_their_mean_size": 13.3}, "LDA against r²SCAN+rVV10": {"on_each_member's_sign": {"agree": 7, "disagree": 0}, "on_each_pair's_order": {"agree": 21, "disagree": 0}, "mean_difference": -34.0, "mean_absolute_difference_as_percent_of_the_mean_size": 5.7, "mean_absolute_difference_in_changes_between_members_as_percent_of_their_mean_size": 4.1}, "one-shot HSE06 against r²SCAN+rVV10": {"on_each_member's_sign": {"agree": 7, "disagree": 0}, "on_each_pair's_order": {"agree": 21, "disagree": 0}, "mean_difference": -100.0, "mean_absolute_difference_as_percent_of_the_mean_size": 16.8, "mean_absolute_difference_in_changes_between_members_as_percent_of_their_mean_size": 15.8}}}, {"quantity": "the film's gap, in eV", "methods_and_checks": ["Single points, in VASP unless another code is named, on r²SCAN+rVV10 structures that the learned potential PET-MAD searched, at 0 K with static nuclei. One-shot HSE06 is HSE06's energy and levels on r²SCAN+rVV10's orbitals, without self-consistency. The crystals' ionisation energies in HSE06, one-shot or self-consistent, against 9 from photoemission on oxides and GaN: 7% off on average (our mark is 10%), and 3 are too large in size; the changes between them are 71% off (mark 50%), and 24 of 27 go the right way. This missed our marks. A search with twice the effort, from another seed, found a lower form, by over 0.02 J/m², in 0 of 40 bare films that keep their phase. The largest gain was 0.00 J/m², or 0% of their mean surface energy. The records give the forms so found, but a film with no such start may have missed as much. One-shot gaps are wider than self-consistent ones by 10% in TiO2, 32% in CeO2, and within 5% of them in our other compounds that had both."], "members": [{"member": "3 layers", "note": "Its cut leaves two unlike faces.", "r²SCAN+rVV10": 4.01, "one-shot HSE06": 5.02, "HSE06": 5.01}, {"member": "5 layers", "note": "Its cut leaves two unlike faces.", "r²SCAN+rVV10": 4.02, "one-shot HSE06": 5.03}, {"member": "6 layers", "r²SCAN+rVV10": 4.77, "one-shot HSE06": 5.77}, {"member": "7 layers", "note": "Its cut leaves two unlike faces.", "r²SCAN+rVV10": 4.05, "one-shot HSE06": 5.06}, {"member": "8 layers", "r²SCAN+rVV10": 4.84, "one-shot HSE06": 5.85}, {"member": "10 layers", "r²SCAN+rVV10": 4.85, "one-shot HSE06": 5.86}, {"member": "14 layers", "r²SCAN+rVV10": 4.86, "one-shot HSE06": 5.87}], "agreement": {"margin": 0.05, "all methods": {"on_each_member's_sign": {"agree": 7, "disagree": 0}, "on_each_pair's_order": {"agree": 15, "disagree": 0, "too_close_to_tell": 6}}, "one-shot HSE06 against r²SCAN+rVV10": {"on_each_member's_sign": {"agree": 7, "disagree": 0}, "on_each_pair's_order": {"agree": 15, "disagree": 0, "too_close_to_tell": 6}, "mean_difference": 1.01, "mean_absolute_difference_as_percent_of_the_mean_size": 22.5, "mean_absolute_difference_in_changes_between_members_as_percent_of_their_mean_size": 0.6}}}, {"quantity": "the crystal's ionisation energy through the film's faces, as their mean, in eV", "methods_and_checks": ["Single points, in VASP unless another code is named, on r²SCAN+rVV10 structures that the learned potential PET-MAD searched, at 0 K with static nuclei. One-shot HSE06 is HSE06's energy and levels on r²SCAN+rVV10's orbitals, without self-consistency. The crystals' ionisation energies in HSE06, one-shot or self-consistent, against 9 from photoemission on oxides and GaN: 7% off on average (our mark is 10%), and 3 are too large in size; the changes between them are 71% off (mark 50%), and 24 of 27 go the right way. This missed our marks. A search with twice the effort, from another seed, found a lower form, by over 0.02 J/m², in 0 of 40 bare films that keep their phase. The largest gain was 0.00 J/m², or 0% of their mean surface energy. The records give the forms so found, but a film with no such start may have missed as much. One-shot gaps are wider than self-consistent ones by 10% in TiO2, 32% in CeO2, and within 5% of them in our other compounds that had both."], "members": [{"member": "3 layers", "note": "Its cut leaves two unlike faces.", "r²SCAN+rVV10": 8.03, "one-shot HSE06": 8.84, "HSE06": 8.74}, {"member": "5 layers", "note": "Its cut leaves two unlike faces.", "r²SCAN+rVV10": 8.16, "one-shot HSE06": 8.98}, {"member": "6 layers", "r²SCAN+rVV10": 7.23, "one-shot HSE06": 8.04}, {"member": "7 layers", "note": "Its cut leaves two unlike faces.", "r²SCAN+rVV10": 8.25, "one-shot HSE06": 9.06}, {"member": "8 layers", "r²SCAN+rVV10": 7.29, "one-shot HSE06": 8.1}, {"member": "10 layers", "r²SCAN+rVV10": 7.33, "one-shot HSE06": 8.14}, {"member": "14 layers", "r²SCAN+rVV10": 7.32, "one-shot HSE06": 8.13}], "agreement": {"margin": 0.05, "all methods": {"on_each_member's_sign": {"agree": 7, "disagree": 0}, "on_each_pair's_order": {"agree": 18, "disagree": 0, "too_close_to_tell": 3}}, "one-shot HSE06 against r²SCAN+rVV10": {"on_each_member's_sign": {"agree": 7, "disagree": 0}, "on_each_pair's_order": {"agree": 18, "disagree": 0, "too_close_to_tell": 3}, "mean_difference": 0.811, "mean_absolute_difference_as_percent_of_the_mean_size": 10.6, "mean_absolute_difference_in_changes_between_members_as_percent_of_their_mean_size": 0.5}}}, {"quantity": "the mean surface stress, in N/m", "methods_and_checks": ["Single points, in VASP unless another code is named, on r²SCAN+rVV10 structures that the learned potential PET-MAD searched, at 0 K with static nuclei. One-shot HSE06 is HSE06's energy and levels on r²SCAN+rVV10's orbitals, without self-consistency. It hasn't been checked against measurements. A search with twice the effort, from another seed, found a lower form, by over 0.02 J/m², in 0 of 40 bare films that keep their phase. The largest gain was 0.00 J/m², or 0% of their mean surface energy. The records give the forms so found, but a film with no such start may have missed as much."], "members": [{"member": "3 layers", "note": "Its cut leaves two unlike faces.", "r²SCAN+rVV10": -0.65}, {"member": "5 layers", "note": "Its cut leaves two unlike faces.", "r²SCAN+rVV10": -0.14}, {"member": "6 layers", "r²SCAN+rVV10": 0.84}, {"member": "7 layers", "note": "Its cut leaves two unlike faces.", "r²SCAN+rVV10": -0.19}, {"member": "8 layers", "r²SCAN+rVV10": 0.8}, {"member": "10 layers", "r²SCAN+rVV10": 0.71}, {"member": "14 layers", "r²SCAN+rVV10": 0.74}]}]}